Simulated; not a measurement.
{"material": "amorphous Ga₆₀Sn₄₀ oxide", "nominal_atomic_percent": {"Ga": 22.22, "O": 62.96, "Sn": 14.81}, "how_its_cells_were_made": "The learned potential PET-MAD-S 1.6 cooled 6 melts of about 99 atoms (starting temperature 3300 to 3900 K) at 73 to 85 K/ps, with its pressure corrected to DFT's, to 45% of their starting temperature, and then to 300 K in a few ps. VASP, in r²SCAN+rVV10 without spin, then relaxed each glass's atoms and volume at 0 K. Springs kept the hot anions from pairing. So fast a quench leaves more disorder than a real glass has, and the composition may really crystallise or unmix.", "cell": "Number 5 of 6. One cell's values scatter about the glass's.", "atoms_in_the_cell": {"Ga": 22, "O": 63, "Sn": 15}, "structure": {"method": "A learned potential's quench, last relaxed in r²SCAN+rVV10 by our DFT code.", "cubic_cell_side_angstrom": 10.682, "positions_angstrom": {"Ga": [[7.48, 5.25, 0.88], [0.34, 5.02, 1.52], [7.48, 2.68, 7.79], [9.49, 0.18, 3.36], [1.0, 9.57, 9.27], [5.93, 10.34, 10.59], [1.73, 9.72, 3.78], [8.43, 5.74, 3.83], [3.0, 4.12, 7.45], [3.35, 4.83, 3.86], [5.53, 6.68, 3.34], [4.17, 5.59, 0.61], [5.5, 3.01, 10.64], [3.03, 10.45, 0.81], [10.36, 1.54, 8.21], [2.23, 2.91, 10.35], [3.39, 7.86, 5.71], [1.4, 0.27, 6.29], [6.32, 8.68, 7.37], [7.69, 8.42, 1.45], [6.76, 0.67, 5.63], [6.35, 4.1, 5.11]], "O": [[3.1, 2.67, 8.67], [4.12, 5.94, 2.37], [4.12, 5.38, 8.12], [9.26, 3.86, 7.33], [6.64, 3.56, 9.27], [0.09, 4.65, 5.28], [5.81, 0.36, 1.84], [3.23, 10.02, 2.65], [3.17, 0.89, 6.62], [8.71, 1.8, 9.07], [6.96, 9.48, 5.82], [3.9, 3.79, 0.28], [0.53, 10.63, 2.47], [7.44, 9.36, 10.55], [0.42, 1.96, 6.57], [9.94, 6.0, 2.9], [6.88, 7.1, 8.35], [5.92, 5.65, 10.57], [5.49, 9.81, 8.64], [8.49, 8.91, 7.68], [5.02, 0.23, 4.8], [3.39, 3.64, 5.74], [0.49, 2.07, 9.79], [9.11, 9.08, 2.39], [5.14, 5.33, 4.59], [1.46, 5.12, 7.88], [4.45, 8.03, 7.23], [10.03, 6.5, 8.78], [9.09, 4.43, 0.48], [8.28, 6.98, 0.45], [7.9, 7.01, 5.02], [3.3, 6.82, 10.24], [8.12, 3.99, 4.42], [1.82, 8.03, 8.55], [1.44, 4.59, 10.61], [10.2, 1.93, 3.83], [2.45, 1.51, 0.98], [1.68, 9.33, 0.35], [8.2, 1.73, 6.28], [6.2, 8.27, 2.44], [2.59, 6.3, 5.13], [1.96, 0.89, 4.44], [0.26, 3.11, 1.61], [6.6, 3.35, 1.39], [0.38, 10.51, 7.84], [4.43, 9.3, 0.3], [1.66, 5.05, 2.96], [6.66, 4.26, 6.88], [5.21, 1.29, 10.07], [5.89, 1.54, 7.18], [10.08, 9.06, 10.17], [7.07, 5.82, 2.6], [8.63, 1.33, 1.56], [1.09, 8.09, 3.15], [2.11, 9.24, 5.56], [2.91, 10.4, 9.14], [10.49, 7.19, 5.91], [3.15, 2.91, 3.29], [4.63, 8.07, 4.35], [10.06, 9.98, 4.96], [0.5, 6.77, 0.69], [7.68, 0.51, 3.9], [5.83, 2.52, 4.3]], "Sn": [[3.8, 1.86, 4.92], [4.27, 0.99, 8.26], [1.37, 1.95, 2.76], [9.65, 2.93, 5.46], [6.95, 1.85, 2.62], [8.62, 7.91, 9.37], [0.79, 6.36, 4.22], [10.34, 5.49, 7.08], [5.09, 9.7, 3.25], [3.77, 8.5, 9.14], [1.38, 6.32, 9.59], [0.15, 8.62, 1.41], [6.0, 5.32, 8.48], [9.51, 2.51, 0.22], [8.92, 8.58, 5.74]]}}, "density": {"method": "The volume that VASP's r²SCAN+rVV10 gave after the learned potential's quench.", "known_error": "It was 4% from the measured density (root mean square) in 45 oxide glasses and dense films.", "g_per_cm3": 5.89}, "thermal_conductivity": {"method": "Calculated by the harmonic theory of Allen and Feldman, in r²SCAN+rVV10 without spin, by our plane-wave PAW DFT code. That relaxed the cell's atoms again at its volume, to 0.003 eV/Å, and found its force constants by perturbation theory, at 500 eV and Γ. They were interpolated to 4×4×4 wavevectors, with the long-ranged forces of the Born charges. A mode's diffusivity sums its couplings to the others by the heat flux, and we gave that sum's delta function a Gaussian's standard deviation of 1.1 meV, which is four spacings of the lower half of the modes. The modes have Bose–Einstein statistics, and the structure is frozen at every temperature. Anharmonicity, the long free paths of sound waves, any electrons' heat and a film's interfaces are left out.", "known_error": "It usually reads low, and it failed its check on films. For about 55 bulk oxide glasses at room temperature, it gave a median 0.8 of the measured value, and 0.65 to 1.1 for eight in ten. About a quarter of those were measured as diffusivities, which we multiplied by our own heat capacities. For 19 oxide and nitride films the median was 0.8 too, but that range was 0.5 to 1.6, and it predicted the changes between one laboratory's films no better than assuming none. In–Zn and In–Ga–Zn oxides read 0.45 to 0.75, and no oxide of Hf or Zr could be checked. Other temperatures are nearly unchecked, and the cold values can be much lower still, as Si₃N₄'s was at 100 K.", "at_300_k_w_per_m_k": 0.864, "along_x_y_and_z_at_300_k_w_per_m_k": [0.876, 0.801, 0.915], "by_temperature_w_per_m_k": {"100 K": 0.466, "150 K": 0.626, "200 K": 0.735, "250 K": 0.811, "300 K": 0.864, "400 K": 0.931, "500 K": 0.968, "600 K": 0.99}}, "dielectric_response": {"method": "Perturbation theory in r²SCAN+rVV10 by our DFT code, on a shifted 2×2×2 mesh, with the ions' part from the harmonic modes at Γ. One soft mode can dominate that part in a cell.", "known_error": "These weren't themselves checked against measurements. In 356 oxide cells both constants were a median 2% above those of a method in VASP, whose static constant erred by about 25% against measured oxides. That one was 1.6 to 1.8 times too high for five of nine films with much La or Zr, and only 0.4 to 0.6 of the four highest measured constants, those of Nb₂O₅, SrTa₂O₆, LaLuO₃ and a bismuth borate.", "electronic_dielectric_constant": 3.89, "static_dielectric_constant": 11.9, "mean_born_charges_e": {"Ga": 3.09, "O": -2.03, "Sn": 3.97}}, "run_times": ["r²SCAN+rVV10 relaxation, perturbation theory with a field and Allen–Feldman sums in our DFT code (100 atoms): 653 s on 16 vCPUs (AMD EPYC)."]}